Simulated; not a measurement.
{"material": "amorphous Al₀.₇P₀.₃O₁.₃₁N₀.₃₃ on GaN", "family": "amorphous insulators on GaN and silicon carbide", "design": {"channel": "GaN", "host": "Al", "guest": "P", "share": 0.3, "nitrogen": 0.2}, "what": "one cell of amorphous Al₀.₇P₀.₃O₁.₃₁N₀.₃₃", "formula": "Al33N15O62P14", "method": "Quenched from the melt with the learned potential PET-MAD, which also gave the vibrations, and relaxed with its cell in r²SCAN (our DFT code). The gap with vibrations is from one snapshot, so its difference from the gap at rest is noisy. A gap is at Γ. It passes over one filled level for every 20 anions, and up to as many empty ones that are spread over fewer than ten atoms. The optical permittivity is from r²SCAN in VASP.", "check_against_measurements": {"summary": "Barriers for holes were compared with 18 photoemission values from three groups, mostly of simple oxides on GaN. A change of insulator within one group's values was 0.63 eV off, against 1.03 eV for predicting no change, but among the metal oxides alone it was hardly better than predicting no change. Barriers for electrons failed the same check (1.6 eV off, no better than no change), and oxynitrides, the interface's own dipole and the other properties are unchecked.", "properties": {"barrier for holes": {"bar": "missed, with an error in a change of 0.63 eV, where 0.5 was allowed and predicting no change gives 1.03", "least_change_taken_as_resolved": "0.65 eV"}}, "failed": {"barrier for electrons": "an error in a change of 1.63 eV, against a bar of 0.50 and 1.60 for predicting no change"}}, "known_limit": "Against 12 measured cases on GaN and SiC, ten of this method's conduction edges were within about 0.8 eV, as often high as low. MgO's was about 3 eV too low, and that of an oxide of Al and Ti 1.5 eV too high. So a change in the barrier for electrons between insulators was no better than predicting none.", "caveats": ["By our own rule, a cell is partly crystallised if its cations' strongest Bragg peak is over half a perfect crystal's. Glassy ones have 0.15 to 0.4 of it, and some lie between.", "The hybrid's gaps of these glasses can miss those of real films by about 2 eV either way. Silica's is 9.9 eV against a measured 8.9 (Afanas'ev and Stesmans, 2000), and MgO's barriers on GaN are 2.3 eV for holes and 0.1 for electrons, against a measured 1.2 and 2.8 (Supardan and colleagues, 2019)."], "quench_ps": 13.8, "partly_crystallised": false, "density_g_cm3": 2.622, "optical_permittivity_zz": 2.612, "gap_ev": {"r2scan": 4.455, "hse06": 5.413, "dielectric_dependent_pbe0": 7.42, "dielectric_dependent_pbe0_with_vibrations": 6.907}, "cations": {"Al": {"anions_around": 4.182, "median_bond_angstrom": 1.8}, "P": {"anions_around": 4.0, "median_bond_angstrom": 1.546}}, "largest_force_left_ev_angstrom": 0.041, "structure_from_learned_potential": {"lattice_angstrom": [[11.701, 0.0, 0.0], [0.0, 11.701, 0.0], [0.0, 0.0, 11.701]], "sites_fractional": [["O", 0.8705, 0.8673, 0.9801], ["O", 0.4976, 0.4446, 0.0869], ["P", 0.7664, 0.8843, 0.0566], ["N", 0.7223, 0.171, 0.0243], ["Al", 0.1828, 0.9587, 0.893], ["O", 0.2916, 0.6289, 0.0542], ["O", 0.187, 0.8575, 0.5872], ["Al", 0.048, 0.5394, 0.6488], ["Al", 0.2892, 0.1992, 0.8729], ["O", 0.6001, 0.6732, 0.6386], ["O", 0.1293, 0.5172, 0.2823], ["O", 0.1918, 0.4926, 0.6381], ["P", 0.8334, 0.8653, 0.5311], ["Al", 0.2115, 0.2335, 0.4582], ["O", 0.2766, 0.9857, 0.77], ["Al", 0.1111, 0.5921, 0.4089], ["O", 0.1694, 0.7857, 0.1903], ["O", 0.9511, 0.8895, 0.5818], ["O", 0.5952, 0.0789, 0.7251], ["Al", 0.999, 0.6044, 0.8441], ["O", 0.4157, 0.1585, 0.7954], ["O", 0.8302, 0.928, 0.4115], ["O", 0.2708, 0.1005, 0.4962], ["Al", 0.1124, 0.9113, 0.1092], ["O", 0.0045, 0.5382, 0.5037], ["O", 0.1053, 0.2703, 0.5568], ["Al", 0.894, 0.6294, 0.4403], ["O", 0.2631, 0.081, 0.9619], ["N", 0.5739, 0.1884, 0.1707], ["N", 0.7361, 0.9008, 0.6286], ["O", 0.0948, 0.073, 0.6337], ["Al", 0.4462, 0.3868, 0.9623], ["Al", 0.9492, 0.9632, 0.8938], ["O", 0.5433, 0.3311, 0.6856], ["O", 0.3548, 0.872, 0.4113], ["O", 0.4473, 0.2578, 0.3364], ["Al", 0.4387, 0.8735, 0.2787], ["Al", 0.0359, 0.7368, 0.2276], ["O", 0.511, 0.6471, 0.4457], ["N", 0.4791, 0.0391, 0.3313], ["Al", 0.2345, 0.0032, 0.6231], ["O", 0.3868, 0.7223, 0.247], ["P", 0.0235, 0.1772, 0.6021], ["O", 0.3743, 0.9093, 0.1477], ["N", 0.0339, 0.4538, 0.7851], ["O", 0.5155, 0.7625, 0.0389], ["P", 0.5816, 0.1621, 0.0338], ["O", 0.0575, 0.9087, 0.8003], ["P", 0.4535, 0.4212, 0.7149], ["O", 0.4035, 0.9846, 0.6015], ["Al", 0.9027, 0.1904, 0.3663], ["O", 0.1595, 0.2693, 0.8266], ["Al", 0.2979, 0.4941, 0.537], ["Al", 0.4748, 0.6154, 0.3011], ["O", 0.65, 0.5512, 0.9895], ["O", 0.3993, 0.73, 0.605], ["O", 0.8154, 0.7367, 0.5084], ["N", 0.2919, 0.3681, 0.4416], ["O", 0.015, 0.7035, 0.3715], ["Al", 0.7482, 0.6566, 0.9488], ["Al", 0.005, 0.3059, 0.8219], ["O", 0.2272, 0.8633, 0.0035], ["O", 0.9031, 0.2532, 0.9243], ["O", 0.9342, 0.1529, 0.5076], ["O", 0.2993, 0.358, 0.2176], ["Al", 0.2901, 0.7757, 0.5107], ["P", 0.4917, 0.642, 0.5748], ["O", 0.8163, 0.5465, 0.3535], ["N", 0.8311, 0.0592, 0.8402], ["N", 0.7073, 0.4159, 0.1567], ["P", 0.0948, 0.1327, 0.2271], ["P", 0.6023, 0.7389, 0.1416], ["O", 0.9608, 0.414, 0.1994], ["Al", 0.7174, 0.2599, 0.1785], ["Al", 0.0549, 0.8223, 0.6727], ["Al", 0.638, 0.7995, 0.7092], ["N", 0.1386, 0.462, 0.0702], ["O", 0.7783, 0.9578, 0.1638], ["O", 0.1083, 0.6441, 0.9442], ["O", 0.7158, 0.2404, 0.8131], ["O", 0.2458, 0.6298, 0.4664], ["O", 0.9787, 0.8677, 0.1924], ["O", 0.5212, 0.881, 0.789], ["Al", 0.5762, 0.8367, 0.9219], ["Al", 0.5638, 0.2163, 0.7838], ["O", 0.4809, 0.4652, 0.8361], ["Al", 0.3016, 0.77, 0.1173], ["P", 0.4674, 0.1494, 0.2547], ["O", 0.4992, 0.0635, 0.0061], ["N", 0.0237, 0.6784, 0.7073], ["O", 0.8737, 0.6057, 0.9133], ["P", 0.6171, 0.5002, 0.1059], ["O", 0.1661, 0.026, 0.1969], ["N", 0.7971, 0.2775, 0.3097], ["N", 0.7288, 0.7525, 0.0849], ["O", 0.6689, 0.9363, 0.9847], ["N", 0.5894, 0.6111, 0.1915], ["O", 0.1413, 0.1994, 0.3316], ["O", 0.3209, 0.3042, 0.9852], ["O", 0.2573, 0.4987, 0.8907], ["Al", 0.3525, 0.035, 0.0717], ["Al", 0.3907, 0.0149, 0.4572], ["Al", 0.4417, 0.0116, 0.743], ["O", 0.5408, 0.2609, 0.9469], ["Al", 0.2174, 0.3233, 0.0978], ["N", 0.9676, 0.0947, 0.2638], ["O", 0.4418, 0.4726, 0.325], ["O", 0.1118, 0.2195, 0.1276], ["O", 0.5822, 0.8249, 0.2382], ["N", 0.4408, 0.5161, 0.6113], ["O", 0.0568, 0.9955, 0.9916], ["O", 0.9964, 0.617, 0.1483], ["Al", 0.8886, 0.9586, 0.2684], ["Al", 0.7337, 0.0266, 0.7226], ["O", 0.9575, 0.2236, 0.7034], ["O", 0.3361, 0.3623, 0.7229], ["Al", 0.8205, 0.4286, 0.269], ["P", 0.3653, 0.3689, 0.3272], ["Al", 0.195, 0.4175, 0.7742], ["P", 0.7951, 0.1815, 0.9], ["P", 0.1994, 0.5643, 0.9889], ["P", 0.0524, 0.5016, 0.1742], ["O", 0.6756, 0.7466, 0.8473], ["O", 0.3637, 0.146, 0.1741]]}, "structure_after_r2scan": {"lattice_angstrom": [[11.869, 0.016, 0.26], [0.016, 11.682, 0.171], [0.26, 0.171, 11.546]], "sites_fractional": [["O", 0.8753, 0.8721, 0.9786], ["O", 0.5021, 0.4433, 0.0873], ["P", 0.7706, 0.8875, 0.0579], ["N", 0.7205, 0.1701, 0.0187], ["Al", 0.1902, 0.9628, 0.8867], ["O", 0.2934, 0.6326, 0.0498], ["O", 0.1773, 0.8588, 0.5835], ["Al", 0.047, 0.5336, 0.6579], ["Al", 0.2984, 0.2073, 0.8638], ["O", 0.5795, 0.6817, 0.6428], ["O", 0.1186, 0.5027, 0.2914], ["O", 0.188, 0.4797, 0.6388], ["P", 0.8326, 0.859, 0.5322], ["Al", 0.2158, 0.2223, 0.4612], ["O", 0.2784, 0.991, 0.7538], ["Al", 0.1049, 0.5837, 0.4145], ["O", 0.1682, 0.7832, 0.1898], ["O", 0.9479, 0.8804, 0.5809], ["O", 0.6099, 0.082, 0.7302], ["Al", 0.0029, 0.606, 0.8542], ["O", 0.4248, 0.1584, 0.7884], ["O", 0.8333, 0.9244, 0.4107], ["O", 0.2773, 0.0928, 0.517], ["Al", 0.114, 0.9091, 0.1024], ["O", 0.9979, 0.531, 0.5154], ["O", 0.0943, 0.2696, 0.5358], ["Al", 0.8895, 0.6186, 0.4462], ["O", 0.2711, 0.0825, 0.9526], ["N", 0.5704, 0.1897, 0.1657], ["N", 0.7361, 0.8991, 0.6284], ["O", 0.0728, 0.0777, 0.6287], ["Al", 0.4534, 0.3864, 0.9639], ["Al", 0.9559, 0.9687, 0.8888], ["O", 0.5448, 0.3361, 0.6825], ["O", 0.3491, 0.8712, 0.4145], ["O", 0.4441, 0.2558, 0.3323], ["Al", 0.4311, 0.8748, 0.2766], ["Al", 0.0356, 0.7353, 0.2298], ["O", 0.5009, 0.6546, 0.4469], ["N", 0.4691, 0.0362, 0.3237], ["Al", 0.2034, 0.0034, 0.6264], ["O", 0.3808, 0.7221, 0.247], ["P", 0.0097, 0.1875, 0.5975], ["O", 0.3713, 0.9094, 0.1427], ["N", 0.0367, 0.4555, 0.8024], ["O", 0.5206, 0.767, 0.0417], ["P", 0.5829, 0.1606, 0.0296], ["O", 0.0635, 0.9116, 0.7921], ["P", 0.4526, 0.4216, 0.7166], ["O", 0.4617, 0.9808, 0.5895], ["Al", 0.8926, 0.1846, 0.3674], ["O", 0.1613, 0.268, 0.8292], ["Al", 0.2955, 0.4886, 0.5352], ["Al", 0.4691, 0.6177, 0.3038], ["O", 0.6521, 0.5567, 0.9879], ["O", 0.3781, 0.7262, 0.6096], ["O", 0.8136, 0.7304, 0.5114], ["N", 0.2914, 0.3603, 0.4454], ["O", 0.0113, 0.6957, 0.3752], ["Al", 0.7476, 0.6654, 0.9463], ["Al", 0.0094, 0.3058, 0.8292], ["O", 0.229, 0.8633, 0.9972], ["O", 0.9028, 0.2493, 0.9269], ["O", 0.9131, 0.1635, 0.5161], ["O", 0.3036, 0.3644, 0.2171], ["Al", 0.2783, 0.7716, 0.5094], ["P", 0.477, 0.6471, 0.5781], ["O", 0.8187, 0.5318, 0.3616], ["N", 0.8393, 0.063, 0.8319], ["N", 0.7053, 0.4164, 0.1576], ["P", 0.1047, 0.1271, 0.231], ["P", 0.6018, 0.7414, 0.1441], ["O", 0.9574, 0.4096, 0.1968], ["Al", 0.7133, 0.258, 0.1726], ["Al", 0.0498, 0.8177, 0.6727], ["Al", 0.627, 0.8057, 0.7075], ["N", 0.143, 0.4643, 0.0748], ["O", 0.7851, 0.9595, 0.1648], ["O", 0.1097, 0.6495, 0.9494], ["O", 0.7237, 0.248, 0.8073], ["O", 0.2378, 0.6251, 0.4655], ["O", 0.9812, 0.8669, 0.1893], ["O", 0.5177, 0.8873, 0.7953], ["Al", 0.5802, 0.8494, 0.925], ["Al", 0.5731, 0.2184, 0.7789], ["O", 0.4818, 0.4689, 0.8345], ["Al", 0.3014, 0.7705, 0.1161], ["P", 0.4613, 0.1489, 0.249], ["O", 0.5028, 0.0619, 0.0041], ["N", 0.029, 0.6738, 0.711], ["O", 0.8759, 0.6177, 0.921], ["P", 0.6175, 0.5019, 0.1064], ["O", 0.1681, 0.0212, 0.1859], ["N", 0.79, 0.2665, 0.303], ["N", 0.7298, 0.7558, 0.088], ["O", 0.6762, 0.9415, 0.9871], ["N", 0.5865, 0.6111, 0.193], ["O", 0.167, 0.1736, 0.3332], ["O", 0.3252, 0.3083, 0.9816], ["O", 0.2575, 0.5071, 0.8872], ["Al", 0.3525, 0.0383, 0.0674], ["Al", 0.3982, 0.008, 0.465], ["Al", 0.4508, 0.0168, 0.7314], ["O", 0.5434, 0.2606, 0.9405], ["Al", 0.2239, 0.326, 0.1003], ["N", 0.9777, 0.0928, 0.2746], ["O", 0.4387, 0.4734, 0.33], ["O", 0.119, 0.2233, 0.1356], ["O", 0.5755, 0.8235, 0.2426], ["N", 0.4325, 0.516, 0.6116], ["O", 0.0622, 0.9987, 0.9834], ["O", 0.9989, 0.6151, 0.1549], ["Al", 0.8936, 0.959, 0.2671], ["Al", 0.7431, 0.0252, 0.7188], ["O", 0.9591, 0.2438, 0.7031], ["O", 0.3382, 0.3585, 0.7361], ["Al", 0.8158, 0.4213, 0.2684], ["P", 0.3652, 0.368, 0.3278], ["Al", 0.1953, 0.4193, 0.783], ["P", 0.7978, 0.1828, 0.893], ["P", 0.2014, 0.5695, 0.9895], ["P", 0.0506, 0.4973, 0.1791], ["O", 0.6758, 0.7565, 0.8457], ["O", 0.3626, 0.1506, 0.1667]]}, "run_times": ["r²SCAN and HSE06 on the channel's crystal in our DFT code (4 atoms): 11 s on 16 vCPUs (Intel Xeon).", "melt, quench and vibrations of the glass with PET-MAD, 6 runs (124 atoms): 2,501 to 3,878 s each on 4 vCPUs (AMD EPYC).", "r²SCAN relaxation of the glass in our DFT code, with no result: 490 s on 16 vCPUs (AMD EPYC).", "r²SCAN relaxation of the glass in our DFT code, 5 runs (124 atoms): 137 to 639 s each on 16 vCPUs (AMD EPYC, Intel Xeon).", "levels of the glass in our DFT code, once with HSE06 and twice with dielectric-dependent PBE0, 5 runs (124 atoms): 275 to 409 s each on 16 vCPUs (AMD EPYC, Intel Xeon).", "melt and quench of the insulator on the channel with PET-MAD, 10 runs (308 atoms): 1,383 to 1,779 s each on 16 vCPUs (AMD EPYC, Intel Xeon).", "r²SCAN relaxation of the stack in our DFT code, 10 runs (398 atoms): 393 to 882 s each on 16 vCPUs (AMD EPYC, Intel Xeon)."]}